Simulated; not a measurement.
{"fragment": "CH3CH(CH3)OH", "formula": "C3H8O", "face": "Ru(0001)", "about": "Part of a network of reactions for the thermal atomic layer deposition of Ru on itself. The slab was cut from the crystal at rev-vdW-DF2's lattice (a = 2.711, c = 4.276 Å), and is 6.4 Å thick, with its lowest 50% of atoms held. In rev-vdW-DF2's tests of this slab with Cl, CO and an adatom, a finer k-mesh than the energies' moved an energy of adsorption by up to 0.01 eV (0.5%), a wider cell (where the site was the same) by 0.01 eV (0.6%), and more held layers by 0.07 eV (3.3%), where the percentages are of those energies' mean size.", "method": "Plane-wave PAW DFT. rev-vdW-DF2 made the structures and vibrations, from starts that learned potentials proposed, and r²SCAN+rVV10, optB88-vdW and RPBE are single points on those structures. optB88-vdW is close kin to rev-vdW-DF2, so their agreement shows little, and RPBE has no dispersion, so it binds large fragments too weakly. A star marks what is adsorbed. Each fragment is alone in its cell on a clean face, where a film that grows is crowded and rough. Energies are electronic, with no zero-point energy unless they say so. The slab is Ru64, with its lowest 32 atoms held, in a cell of 1.02 nm² by 25 Å, with a dipole correction. Its k-mesh is 2×2 shifted for structures and 3×3 shifted for energies, which are extrapolated from a Gaussian smearing of 0.2 eV. Each energy had a search for lower electronic states. rev-vdW-DF2's also tested for a magnet, and the other methods have spin only where it found one. Free molecules and solids were relaxed in rev-vdW-DF2 too, in cells and meshes of their own, and each method has one cutoff for them and the slab. Atoms count as bonded within 1.22 times the sum of their covalent radii plus 0.1 Å, and hollows of different stacking aren't told apart. Wavenumbers are with the slab held still, so by the reduced mass the stretch of a bond to one of its atoms is too low, by up to about half where that atom is much the lighter.", "search": "The learned potential PET-MAD relaxed 112 starts, which were made by docking it at random sites. It then tried 64 changes to the lowest. Another learned potential relaxed 144 more starts. DFT relaxed 5 of the proposed structures.", "known_errors": ["Against 9 binding energies of H, O and small molecules on Ru, Rh and Ir, derived from measurements, the mean absolute error was 0.33 eV (29% of the mean size) in rev-vdW-DF2, 0.49 (43%) in r²SCAN+rVV10, 0.33 (29%) in optB88-vdW and 0.29 (25%) in RPBE. In rev-vdW-DF2, all of them were too strong. RPBE's error is mostly that of NH₃ and two alkanes, which it binds too weakly or not at all. In rev-vdW-DF2, 7 differences between them of over 0.2 eV (0.61 on average) were 25% off, and 100% had the right sign. So rev-vdW-DF2 missed our pass mark (0.2 eV and 25%, with differences under 50% off and 85% right in sign). Trends between faces are barely tested. No measured case had a halogen, a precursor or a large ligand, or was on Mo or a compound.", "A random 75 early fragments were searched again, about three times as hard and from another seed. In rev-vdW-DF2 that found a state over 0.1 eV lower (3% of a mean formation energy) in 6 of them, by at most 0.8 eV. The larger ones among them had had about 50 to 65 starts on PET-MAD, where later ones have 112."], "adsorption_energy_eV": {"reaction": "CH3CH(CH3)OH(g) → CH3CH(CH3)OH*", "rev-vdW-DF2": -0.91, "r²SCAN+rVV10": -1.1, "optB88-vdW": -0.97, "RPBE": -0.02, "range": "1.08 eV, 144% of their mean size (0.19 eV without RPBE)", "signs": "too near zero to tell"}, "formation_energy_eV": {"reaction": "3 CH4(g) + H2O(g) → CH3CH(CH3)OH* + 3 H2(g)", "rev-vdW-DF2": 1.22, "r²SCAN+rVV10": 1.27, "optB88-vdW": 1.15, "RPBE": 2.57, "range": "1.42 eV, 91% of their mean size (0.12 eV without RPBE)", "signs": "agree"}, "desorption": {"about": "Whole, by detailed balance with an ideal gas, assuming that every collision sticks with no barrier, on 15 sites a nm². It may react sooner. The adsorbate's atoms vibrate harmonically on a rigid slab, with imaginary modes and those under 50 cm⁻¹ raised to that, which understates the entropy of what is loosely bound.", "°C": [200, 300, 400], "rev-vdW-DF2_zero_point_change_on_adsorbing_eV": 0.01, "free_energy_of_adsorption_at_10_Pa_eV": {"rev-vdW-DF2": [0.31, 0.56, 0.8], "r²SCAN+rVV10": [0.12, 0.36, 0.61], "optB88-vdW": [0.26, 0.5, 0.75]}, "log10_rate_constant_per_s": {"rev-vdW-DF2": [7.3, 8.9, 9.9], "r²SCAN+rVV10": [5.3, 7.2, 8.5], "optB88-vdW": [6.7, 8.4, 9.5], "range": [2.0, 1.7, 1.4]}, "unbound_at_this_structure_or_too_weakly_bound_for_a_rate_in": ["RPBE"]}, "in_rev-vdW-DF2": {"bonded": "O to 1 Ru", "bonds_to_the_slab_Å": {"O11–Ru(s)": [2.26]}, "own_bonds_Å": {"C1–C5": 1.51, "C5–C7": 1.51, "C5–O11": 1.47}, "bader_charge_e": 0.02, "bader_charges_e": {"C1": 0.02, "C5": 0.42, "C7": 0.03, "O11": -1.04}, "work_function_eV": {"clean": 5.3, "with_it": 4.33}, "d_band_centre_of_the_bonded_atoms_when_clean_eV": -1.46, "largest_move_of_a_slab_atom_Å": 0.04, "wavenumbers_cm-1": "30 37 58 89 125 188 220 270 364 392 480 507 777 883 907 924 1064 1079 1150 1212 1289 1331 1356 1368 1408 1420 1441 1445 2727 2877 2935 2978 3002 3019 3025 3486", "poses_and_their_eV_above_it_on_the_structures_mesh": [["O to 1 Ru", 0.0], ["O to 1 Ru", 0.07]], "structure_Å": "C1 0.00 0.00 4.21; H2 -0.92 -0.19 4.78; H3 -0.04 1.04 3.84; H4 0.86 -0.10 4.89; C5 0.09 -0.98 3.06; H6 -0.77 -0.82 2.37; C7 0.15 -2.44 3.48; H8 -0.79 -2.72 3.98; H9 0.26 -3.09 2.59; H10 1.00 -2.62 4.15; O11 1.32 -0.71 2.29; H12 1.52 0.25 2.35; Ru(s) 1.33 -0.85 0.04"}, "run_times": ["a search for a fragment's poses with the learned potential PET-MAD (76 atoms): 499 s on 16 vCPUs (AMD EPYC).", "relaxations with a learned potential, and not DFT (76 atoms): 17 s on one shared H100.", "rev-vdW-DF2 relaxation of a slab, 6 runs (64 to 76 atoms): 29 to 305 s each on 16 vCPUs (AMD EPYC).", "rev-vdW-DF2 single point on a slab, with a search for lower electronic states, 3 runs (64 to 76 atoms): 18 to 335 s each on 16 vCPUs (AMD EPYC).", "r²SCAN+rVV10 single point on a slab, with a search for lower electronic states, 2 runs (64 to 76 atoms): 115 to 191 s each on 16 vCPUs (AMD EPYC).", "optB88-vdW single point on a slab, with a search for lower electronic states, 2 runs (64 to 76 atoms): 35 to 81 s each on 16 vCPUs (AMD EPYC).", "RPBE single point on a slab, with a search for lower electronic states, 2 runs (64 to 76 atoms): 31 to 62 s each on 16 vCPUs (AMD EPYC).", "rev-vdW-DF2 force constants of an adsorbate by finite differences in the DFT code, 2 runs (76 atoms): 600 to 615 s each on 16 vCPUs (AMD EPYC)."]}